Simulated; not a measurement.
{"formula": "Y2NS", "space_group": "P6_3/mmc", "property": "plasma frequency and Fermi velocity", "method": {"name": "r²SCAN", "program": "The DFT code and BoltzTraP2 26.3.1", "known_error": "In our tests on 28 metals, its plasma frequencies missed the measured ones by 13% in the median and were mostly too high, most of all in the magnets Fe and FeSn, at 1.7 and 2.6 times the measured."}, "notes": ["BoltzTraP2 interpolated the bands from 148 irreducible k-points. The sums over the Fermi surface are at 300 K, without spin–orbit coupling. The plasma frequency is Drude's, unscreened. All electrons are taken to have one mean free path λ, which isn't calculated. Correlations that make electrons heavier are left out."], "caution": "The crystal's structure or ground state is in some doubt; see the notes after the results.", "values": {"plasma_frequency_eV": 3.9, "rms_fermi_velocity_1e5_m_per_s": 5.25, "resistivity_times_mean_free_path_1e-16_ohm_m2": 17.7, "lowest_plasma_frequency_eV": 2.09, "highest_plasma_frequency_eV": 4.55, "resistivity_times_mean_free_path_along_best_axis_1e-16_ohm_m2": 13.1, "resistivity_times_mean_free_path_along_worst_axis_1e-16_ohm_m2": 57.0}, "structure": {"cell": {"a": 3.608, "c": 12.674}, "sites": [["Y", "4f", "1/3", "2/3", 0.6028], ["N", "2a", 0, 0, 0], ["S", "2c", "1/3", "2/3", 0.25]], "relaxed_in": "r²SCAN", "starting_structure": "a calculated one from the Open Quantum Materials Database"}, "ground_state": {"method": "r²SCAN", "program": "dft", "energy_above_hull_meV_per_atom": 28, "magnetic_order": "none"}, "notes_on_the_results": {"notes": ["The plasma frequency is 4.55 eV in the ab plane and 2.09 along c, with a root mean square of 3.90. On their own k-mesh, these sums have 0.38 states per eV and atom at the Fermi level.", "The resistivity times λ is 13.1 × 10⁻¹⁶ Ω m² in the ab plane and 57.0 along c, with a harmonic mean of 17.7.", "The remaining notes are on the crystal's structure and ground state.", "Another structure of this formula, one from Alexandria in space group R-3m, lies 19 meV per atom below the crystal."]}, "run_times": {"this_property": ["r²SCAN single point with band energies, 2 runs (8 atoms, 363 k-points): 10 s (bands at 148 k-points) and 17 s (bands at 63 k-points) on 4 vCPUs.", "r²SCAN single point with band energies (8 atoms, 363 k-points, bands at 320 k-points): 5 s on 16 vCPUs (AMD EPYC).", "BoltzTraP2, band interpolation and Boltzmann transport, 2 runs (8 atoms, 2 bands): 4 s (148 irreducible k-points) and 5 s (63 irreducible k-points) on 4 vCPUs (AMD EPYC).", "Together these used 3.7 vCPU-minutes."]}}